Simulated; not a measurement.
{"series": "Knocking atoms off Si(110), with one H on each top Si atom, then modified (added HCl: 4 in the cell, or 3.2 per nm²), along the normal", "what_changes": "the kicked atoms", "about": "These values are gathered from the members' own records, and the series may have further members that aren't given here. A pair of members is compared in the methods that have both. The methods disagree on it if two put it in opposite orders, each by more than any stated margin, and it's otherwise too close to tell if one is within that margin. Signs are counted likewise. A percentage is null where the mean size is within the margin. Agreement between methods doesn't show that they're right.", "quantities": [{"quantity": "the least kick that takes it off, in eV", "methods_and_checks": ["Molecular dynamics in r²SCAN in VASP, on few k-points, with each threshold found to within 3%. Where surfaces are compared, each has one site, chosen for its few bonds to the host, and beside a foreign atom if any is. It needn't be the easiest site. A group's atoms all get the same velocity, and the threshold for a recoil of just one of them could be quite different. A sample was searched again in other functionals. Three thresholds in r²SCAN were checked against electron-beam damage. A threshold's largest part is the energy to free an atom, which was checked by 24 elements' cohesive energies, without zero-point or spin–orbit terms. In r²SCAN those are a mean of 0.36 eV (6%) off, and the differences between elements 0.51 eV (25%), of which 94% have the right sign. The three thresholds meet the marks that were set beforehand, but those differences miss theirs, of 20%, so a comparison between elemental solids is rough."], "members": [{"member": "Cl from atom 70, with 1 bond to Si", "note": "Cl₂(SiH) leaves. Its own record lists doubts.", "r²SCAN": 5.3}, {"member": "H from atom 68, with 1 bond to Si", "r²SCAN": 4.06}, {"member": "SiHCl₂ from atom 65, with 1 bond to Si", "r²SCAN": 4.95}]}, {"quantity": "the frozen removal energy, in eV", "methods_and_checks": ["In VASP, on few k-points. The energy to take the kicked atoms far away with every atom frozen, theirs and the slab's, as single points on the r²SCAN structure. The slab and the free atoms are each neutral, and each the lowest that a few starting spins led to. The other methods start from r²SCAN's electronic states, and only rVV10 has long-range dispersion. Nothing relaxes, so it's more than a desorption energy. It can't be measured."], "members": [{"member": "Cl from atom 70, with 1 bond to Si", "note": "Its own record lists doubts.", "r²SCAN": 4.49, "r²SCAN+rVV10": 4.58, "PBEsol": 4.76, "RPBE": 4.21, "HSE06": 4.49}, {"member": "H from atom 68, with 1 bond to Si", "r²SCAN": 3.73, "r²SCAN+rVV10": 3.74, "PBEsol": 3.73, "RPBE": 3.55, "HSE06": 3.71}, {"member": "SiHCl₂ from atom 65, with 1 bond to Si", "r²SCAN": 2.88, "r²SCAN+rVV10": 3.19, "PBEsol": 2.99, "RPBE": 2.28, "HSE06": 2.8}], "agreement": {"margin": 0.1, "all methods": {"on_each_member's_sign": {"agree": 3, "disagree": 0}, "on_each_pair's_order": {"agree": 3, "disagree": 0}}, "r²SCAN+rVV10 against r²SCAN": {"on_each_member's_sign": {"agree": 3, "disagree": 0}, "on_each_pair's_order": {"agree": 3, "disagree": 0}, "mean_difference": 0.137, "mean_absolute_difference_as_percent_of_the_mean_size": 3.7, "mean_absolute_difference_in_changes_between_members_as_percent_of_their_mean_size": 18.6}, "PBEsol against r²SCAN": {"on_each_member's_sign": {"agree": 3, "disagree": 0}, "on_each_pair's_order": {"agree": 3, "disagree": 0}, "mean_difference": 0.127, "mean_absolute_difference_as_percent_of_the_mean_size": 3.4, "mean_absolute_difference_in_changes_between_members_as_percent_of_their_mean_size": 16.8}, "RPBE against r²SCAN": {"on_each_member's_sign": {"agree": 3, "disagree": 0}, "on_each_pair's_order": {"agree": 3, "disagree": 0}, "mean_difference": -0.353, "mean_absolute_difference_as_percent_of_the_mean_size": 9.5, "mean_absolute_difference_in_changes_between_members_as_percent_of_their_mean_size": 26.1}, "HSE06 against r²SCAN": {"on_each_member's_sign": {"agree": 3, "disagree": 0}, "on_each_pair's_order": {"agree": 3, "disagree": 0}, "mean_difference": -0.0333, "mean_absolute_difference_as_percent_of_the_mean_size": 0.9, "mean_absolute_difference_in_changes_between_members_as_percent_of_their_mean_size": 5.0}}}]}